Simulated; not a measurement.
{"material": "amorphous Hf₅₁Zr₂₉Al₂₀ oxide", "family": "amorphous high-κ oxides", "design": {"base": "Hf", "second": "Zr", "second_percent": 29, "third": "Al", "third_percent": 20, "fourth": null, "fourth_percent": 0, "nitrogen": 0}, "nominal_atomic_percent": {"Al": 6.9, "Hf": 17.59, "O": 65.52, "Zr": 10.0}, "method": "One cell of this glass, which learned potentials quenched from the melt and DFT then relaxed. One cell's values scatter about the glass's. Springs kept the hot anions from pairing. So fast a quench leaves more disorder than a real glass has, and the composition may really crystallise or unmix. VASP then calculated the cells in r²SCAN+rVV10 at one k-point, without spin. A cell counts as relaxed if no force is over 0.15 eV/Å. A learned potential proposes how the ions follow a strain or a field, and directions in which it slides are pinned. That can leave one cell's modulus a fifth too high. The moduli are Voigt's averages, an upper bound. Neighbours are counted within 1.32 times the cation's usual distance to its three nearest anions, and their means are over the cations. The mean bond length averages each kind of bond's median. The formation energy is from the elements' crystals and molecules, whose runs had their own cutoff and k-meshes, with no correction. The electrons' responses are plain r²SCAN's. The spectrum is of independent electrons on a finer mesh, with the empty bands raised by HSE06's shift. Tauc's line is fitted where α is 30,000 to 200,000 per cm, and no gap is given where it ends well below the cells' lowest transitions. The index is at 633 nm, from ε∞ in a finite field, with that spectrum's dispersion.", "check_against_measurements": {"summary": "Against measurements on dense films and bulk glasses of oxides and oxynitrides, this method's mean error, and its root-mean-square error in a change, were: density 1% low and 5% (45 cases); Young's modulus 18% low and 21% (29 cases); index 1% high and 3% (34 cases); dielectric constant κ 3% low and 37% (76 cases); Tauc gap 13% low and 23% (31 cases, and 1 with no value). Over amorphous materials of all sorts, they were 1% high and 2% for 50 bond lengths, and 1% high and 13% for 53 coordination numbers. No formation energy or thermal conductivity was compared.", "properties": {"density": {"bar": "met", "least_change_taken_as_resolved": "12%"}, "Young's modulus": {"bar": "missed, with an error in a change of 21% (23% among films), against a bar of 11% and 64% for predicting no change", "least_change_taken_as_resolved": "26%"}, "refractive index": {"bar": "missed, with an error in a change of 4.1% among films, against a bar of 3.5% and 19% for predicting no change", "least_change_taken_as_resolved": "7%"}, "dielectric constant κ": {"bar": "missed, with an error in a change of 37% (45% among films), against a bar of 15% and 90% for predicting no change", "least_change_taken_as_resolved": "57%"}, "Tauc gap": {"bar": "missed, with an error in a change of 23%, against a bar of 9% and 39% for predicting no change", "least_change_taken_as_resolved": "26%"}, "mean bond length": {"bar": "missed, with an error in a change of 2.7% among films, against a bar of 2% and 22% for predicting no change", "least_change_taken_as_resolved": "4%"}, "mean coordination number": {"bar": "missed, with an error in a change of 13% (15% among films), against a bar of 10% and 69% for predicting no change", "least_change_taken_as_resolved": "17%"}}}, "atoms_in_the_cell": {"Al": 8, "Hf": 17, "O": 66, "Zr": 10}, "density_g_per_cm3": 7.189, "youngs_modulus_gpa": 139.911, "mean_coordination": 6.029, "mean_bond_length_angstrom": 2.074, "formation_energy_ev_per_atom": -3.61, "static_dielectric_constant": 18.436, "refractive_index": 2.052, "tauc_gap_ev": 5.454, "bulk_modulus_gpa": 132.503, "shear_modulus_gpa": 52.836, "electronic_dielectric_constant": 4.092, "hse06_gap_between_levels_at_gamma_ev": 5.22, "failures": [], "structure_from_the_learned_potential": {"cubic_cell_side_angstrom": 10.688, "positions_angstrom": {"Al": [[6.553, 6.971, 5.495], [0.32, 1.577, 1.61], [7.64, 5.787, 3.394], [3.528, 6.254, 6.148], [2.507, 3.27, 5.86], [10.437, 3.381, 8.94], [5.424, 2.012, 10.11], [1.334, 5.445, 7.956]], "Hf": [[1.654, 9.904, 4.058], [8.548, 3.856, 6.564], [5.32, 2.372, 7.263], [1.352, 8.526, 7.705], [2.544, 0.818, 8.266], [8.673, 1.097, 4.177], [6.145, 0.687, 1.961], [3.136, 10.512, 1.088], [10.279, 6.641, 1.933], [4.457, 8.209, 3.405], [5.724, 3.593, 4.182], [5.928, 5.761, 8.524], [2.634, 3.173, 10.653], [4.377, 9.429, 6.726], [8.967, 6.39, 9.146], [5.115, 5.201, 0.984], [8.341, 1.203, 9.837]], "O": [[2.845, 9.021, 2.503], [9.62, 5.105, 5.368], [2.997, 5.057, 0.672], [6.105, 8.73, 5.82], [9.434, 5.72, 0.275], [3.102, 9.61, 8.417], [7.315, 7.554, 8.82], [4.73, 6.474, 9.963], [5.957, 9.609, 8.193], [10.248, 4.977, 8.169], [6.76, 2.03, 3.496], [6.848, 4.95, 10.404], [0.604, 5.746, 3.55], [5.744, 9.436, 2.448], [7.789, 5.115, 7.94], [5.09, 0.407, 0.094], [10.042, 9.005, 6.622], [8.822, 7.192, 3.374], [6.803, 7.57, 0.808], [4.224, 0.956, 2.364], [0.766, 6.768, 6.715], [9.719, 2.243, 2.699], [9.603, 2.614, 5.298], [4.124, 8.86, 0.176], [3.677, 9.47, 4.776], [9.585, 8.419, 1.18], [0.652, 10.523, 8.499], [3.962, 2.106, 8.969], [2.22, 1.124, 10.429], [9.517, 2.283, 7.884], [5.286, 6.313, 6.601], [1.399, 0.376, 2.316], [1.48, 6.754, 1.501], [7.098, 2.157, 0.649], [6.654, 4.706, 2.338], [4.277, 3.128, 5.548], [6.644, 1.823, 8.8], [7.012, 5.095, 4.916], [2.551, 4.863, 6.745], [1.96, 6.735, 9.006], [1.617, 10.06, 6.217], [3.465, 6.489, 4.407], [4.692, 3.283, 0.389], [1.23, 3.104, 1.402], [1.784, 3.637, 4.297], [6.892, 2.829, 6.067], [9.356, 3.068, 10.28], [6.394, 7.181, 3.677], [9.089, 4.855, 2.607], [1.465, 3.758, 9.113], [1.567, 9.036, 10.678], [10.235, 7.891, 9.0], [4.272, 4.234, 2.936], [10.026, 0.715, 0.344], [7.422, 10.203, 0.364], [8.003, 10.494, 2.879], [8.182, 7.354, 6.134], [10.565, 0.331, 4.578], [5.081, 4.113, 8.116], [8.319, 0.184, 6.005], [4.114, 6.751, 1.951], [8.752, 10.28, 8.725], [4.175, 0.74, 6.841], [1.622, 2.029, 6.808], [3.126, 7.793, 6.825], [0.507, 8.336, 3.997]], "Zr": [[10.131, 7.234, 5.308], [2.835, 7.28, 0.071], [10.415, 9.521, 10.305], [2.587, 5.407, 2.866], [8.153, 4.014, 0.914], [6.007, 8.995, 10.169], [7.796, 9.192, 7.142], [10.505, 3.838, 3.906], [10.438, 0.439, 6.639], [7.687, 8.595, 2.206]]}}, "structure_relaxed_by_dft": {"cubic_cell_side_angstrom": 10.642, "positions_angstrom": {"Al": [[6.51, 7.009, 5.493], [0.349, 1.622, 1.564], [7.612, 5.733, 3.403], [3.516, 6.222, 6.112], [2.483, 3.246, 5.834], [10.46, 3.367, 8.836], [5.468, 2.023, 10.077], [1.347, 5.431, 7.901]], "Hf": [[1.624, 9.876, 4.034], [8.358, 3.951, 6.361], [5.263, 2.368, 7.221], [1.331, 8.49, 7.713], [2.516, 0.816, 8.284], [8.622, 1.095, 4.169], [6.175, 0.636, 1.927], [3.143, 10.514, 1.119], [10.235, 6.638, 1.971], [4.399, 8.164, 3.421], [5.677, 3.515, 4.108], [5.915, 5.73, 8.484], [2.713, 3.212, 10.585], [4.334, 9.395, 6.715], [8.959, 6.316, 9.098], [5.167, 5.302, 0.984], [8.408, 1.34, 9.625]], "O": [[2.808, 9.005, 2.496], [9.571, 5.136, 5.292], [3.057, 5.091, 0.601], [6.075, 8.739, 5.779], [9.396, 5.73, 0.296], [3.079, 9.568, 8.417], [7.298, 7.478, 8.827], [4.742, 6.575, 9.871], [5.917, 9.527, 8.177], [10.229, 4.95, 8.079], [6.787, 2.024, 3.399], [6.849, 4.917, 10.324], [0.62, 5.721, 3.553], [5.701, 9.387, 2.535], [7.754, 5.039, 7.905], [5.102, 0.426, 0.097], [9.986, 8.973, 6.599], [8.749, 7.154, 3.402], [6.63, 7.32, 0.94], [4.258, 0.981, 2.385], [0.779, 6.752, 6.668], [9.695, 2.245, 2.68], [9.541, 2.628, 5.33], [4.084, 8.86, 0.224], [3.625, 9.44, 4.773], [9.525, 8.385, 1.205], [0.638, 10.475, 8.481], [3.956, 2.108, 8.973], [2.192, 1.159, 10.419], [9.523, 2.142, 7.944], [5.282, 6.278, 6.548], [1.405, 0.426, 2.312], [1.458, 6.683, 1.471], [7.161, 2.096, 0.571], [6.641, 4.657, 2.339], [4.235, 3.094, 5.498], [6.629, 1.85, 8.709], [7.036, 4.96, 4.919], [2.543, 4.837, 6.696], [1.94, 6.709, 8.964], [1.601, 10.0, 6.197], [3.407, 6.453, 4.382], [4.768, 3.337, 0.368], [1.289, 3.156, 1.404], [1.782, 3.588, 4.271], [6.808, 2.716, 5.96], [9.393, 3.158, 10.206], [6.31, 7.062, 3.712], [9.064, 4.838, 2.608], [1.52, 3.781, 9.048], [1.507, 8.99, 10.613], [10.178, 7.852, 8.959], [4.262, 4.225, 2.88], [9.959, 0.761, 0.325], [7.322, 9.904, 0.488], [7.982, 10.398, 2.925], [8.129, 7.304, 6.16], [10.529, 0.364, 4.555], [5.0, 4.123, 8.045], [8.286, 0.187, 6.003], [4.056, 6.762, 1.943], [8.681, 10.198, 8.762], [4.115, 0.745, 6.843], [1.586, 2.033, 6.807], [3.134, 7.747, 6.829], [0.455, 8.313, 3.915]], "Zr": [[10.083, 7.235, 5.284], [2.8, 7.284, 0.07], [10.297, 9.492, 10.282], [2.57, 5.358, 2.806], [8.155, 3.995, 0.917], [5.94, 8.822, 10.124], [7.771, 9.165, 7.137], [10.478, 3.82, 3.895], [10.412, 0.456, 6.609], [7.599, 8.517, 2.187]]}}, "run_times": ["melt and quench on the learned potential PET-MAD-S 1.6 (with VASP's single points, to correct its pressure), 6 runs (96 to 104 atoms): 3,926 to 6,239 s each on 4 vCPUs (AMD EPYC, Intel Xeon).", "r²SCAN+rVV10 relaxation in VASP, 6 runs (96 to 104 atoms): 294 to 819 s each on 16 vCPUs (AMD EPYC).", "r²SCAN response to a field in VASP, 4 runs (96 to 104 atoms): 1,230 to 1,479 s each on 16 vCPUs (AMD EPYC, Intel Xeon).", "r²SCAN+rVV10 force constants in VASP, 4 runs (96 to 104 atoms): 505 to 860 s each on 16 vCPUs (AMD EPYC, Intel Xeon).", "r²SCAN+rVV10 elastic constants in VASP, 6 runs (96 to 104 atoms): 767 to 1,356 s each on 16 vCPUs (AMD EPYC, Intel Xeon).", "HSE06 levels in VASP, 4 runs (96 to 104 atoms): 240 to 295 s each on 16 vCPUs (AMD EPYC).", "r²SCAN optical spectrum in VASP, 4 runs (96 to 104 atoms): 607 to 860 s each on 16 vCPUs (AMD EPYC, Intel Xeon)."]}